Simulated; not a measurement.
{"formula": "Na3Ag(NO3)4", "space_group": "R32", "property": "electric field gradients and quadrupole couplings", "method": {"name": "r²SCAN", "program": "dft", "known_error": "In our tests on 74 crystals, 83 quadrupole couplings of various elements lay typically 10% from the measured ones, and within 25% four times in five, though small ones can be far off."}, "notes": ["The gradients are for atoms at rest. Vzz is the tensor's principal value of largest size. A coupling is the size of eQVzz/h, for the isotope's tabulated quadrupole moment Q (Stone, IAEA, INDC(NDS)-0833, 2021). A site's number counts its element's sites in the structure's order.", "The remaining notes are on the crystal's structure and ground state.", "r²SCAN puts Cu's and Ag's filled d levels too high, so such a compound's gap is typically 0.8 to 1.5 eV too narrow, and can close."], "caution": "Some of these results are doubtful; see the notes after them.", "values": {"sites": {"Na": {"Vzz_1e21_V_per_m2": -0.153, "asymmetry": 0.23, "Vzz_axis": "at 47° to its shortest bond (to O)", "isotope": "23Na", "quadrupole_coupling_size_MHz": 0.386, "highest_NQR_line_MHz": 0.195}, "Ag": {"Vzz_1e21_V_per_m2": -1.56, "asymmetry": 0.0}, "N1": {"Vzz_1e21_V_per_m2": -0.133, "asymmetry": 0.0, "isotope": "14N", "quadrupole_coupling_size_MHz": 0.066, "highest_NQR_line_MHz": 0.049}, "N2": {"Vzz_1e21_V_per_m2": -0.49, "asymmetry": 0.39, "isotope": "14N", "quadrupole_coupling_size_MHz": 0.242, "highest_NQR_line_MHz": 0.205}, "O1": {"Vzz_1e21_V_per_m2": 21.5, "asymmetry": 0.87, "isotope": "17O", "quadrupole_coupling_size_MHz": 13.3, "highest_NQR_line_MHz": 3.59}, "O2": {"Vzz_1e21_V_per_m2": 21.8, "asymmetry": 0.86, "isotope": "17O", "quadrupole_coupling_size_MHz": 13.5, "highest_NQR_line_MHz": 3.64}, "O3": {"Vzz_1e21_V_per_m2": 21.8, "asymmetry": 0.81, "isotope": "17O", "quadrupole_coupling_size_MHz": 13.5, "highest_NQR_line_MHz": 3.68}}}, "structure": {"cell": {"a": 10.232, "c": 8.38}, "sites": [["Na", "9d", 0.5214, 0, 0], ["Ag", "3a", 0, 0, 0], ["N", "3b", 0, 0, 0.5], ["N", "9e", 0.478, 0, 0.5], ["O", "9e", 0.5997, 0, 0.5], ["O", "9e", 0.8778, 0, 0.5], ["O", "18f", 0.0219, 0.2109, 0.8272]], "relaxed_in": "r²SCAN", "starting_structure": "a calculated one from the Alexandria database"}, "ground_state": {"method": "r²SCAN", "program": "dft", "energy_above_hull_meV_per_atom": 9, "magnetic_order": "none"}, "notes_on_the_results": {"notes": ["Where the asymmetry is near 1, Vzz's sign and axis say little."]}, "run_times": {"this_property": ["r²SCAN single point with electric field gradients (20 atoms, 160 k-points): 28 s on 4 vCPUs (Intel Xeon)."]}}